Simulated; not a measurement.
{"formula": "Ba3Pd2As2", "space_group": "Immm", "property": "plasma frequency and Fermi velocity", "method": {"name": "r²SCAN+rVV10", "program": "The DFT code and BoltzTraP2 26.3.1", "known_error": "In our tests on 28 metals, its plasma frequencies missed the measured ones by 13% in the median and were mostly too high, most of all in the magnets Fe and FeSn, at 1.7 and 2.6 times the measured."}, "notes": ["BoltzTraP2 interpolated the bands from 484 irreducible k-points. The sums over the Fermi surface are at 300 K, without spin–orbit coupling. The plasma frequency is Drude's, unscreened. All electrons are taken to have one mean free path λ, which isn't calculated. Correlations that make electrons heavier are left out."], "caution": "Some of these results are doubtful; see the notes after them.", "values": {"plasma_frequency_eV": 1.89, "rms_fermi_velocity_1e5_m_per_s": 3.43, "resistivity_times_mean_free_path_1e-16_ohm_m2": 51.8, "lowest_plasma_frequency_eV": 0.71, "highest_plasma_frequency_eV": 3.09, "resistivity_times_mean_free_path_along_best_axis_1e-16_ohm_m2": 20.0, "resistivity_times_mean_free_path_along_worst_axis_1e-16_ohm_m2": 307}, "structure": {"cell": {"a": 4.625, "b": 4.662, "c": 18.79}, "sites": [["Ba", "2a", 0, 0, 0], ["Ba", "4j", 0.5, 0, 0.1827], ["Pd", "4i", 0, 0, 0.4247], ["As", "4j", 0.5, 0, 0.3676]], "relaxed_in": "r²SCAN+rVV10", "starting_structure": "a calculated one from the Alexandria database"}, "ground_state": {"method": "r²SCAN+rVV10", "program": "dft", "energy_above_hull_meV_per_atom": 43, "magnetic_order": "none"}, "notes_on_the_results": {"notes": ["The plasma frequency is 3.09 eV along a, 0.79 along b and 0.71 along c, with a root mean square of 1.89. On their own k-mesh, these sums have 0.34 states per eV and atom at the Fermi level.", "The resistivity times λ is 20.0 × 10⁻¹⁶ Ω m² along a, 217 along b and 307 along c, with a harmonic mean of 51.8.", "Its free electrons move almost only along one direction. Such a metal often opens a gap by a Peierls distortion, which needs a larger cell or less symmetry than the relaxation allows."]}, "run_times": {"this_property": ["r²SCAN+rVV10 single point with band energies, 5 runs (7 atoms, 243 k-points): from 8 s (bands at 73 k-points) to 13 s (bands at 484 k-points) on 16 vCPUs (AMD EPYC), summing to 54 s.", "BoltzTraP2, band interpolation and Boltzmann transport, 3 runs (7 atoms): from 2 s (4 bands, 73 irreducible k-points) to 3 s (5 bands, 484 irreducible k-points) on 4 vCPUs (Intel Xeon), summing to 7 s.", "Together these used 15 vCPU-minutes."]}}